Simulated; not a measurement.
{"formula": "Y2FeCo3", "space_group": "P6_3/mmc", "property": "orbital make-up of the electronic states", "method": {"name": "r²SCAN, with Löwdin's projections of the states", "program": "our DFT code", "known_error": "In our tests on 61 crystals, our DFT code and VASP agreed within 0.05 eV on a centre and 1 point on a share nine times in ten, but another choice of orbitals often changes a share by 10 to 60% of itself, and typically moves a centre by 0.1 eV, or by 0.3 for an early metal's d and 0.7 for a metal's p."}, "notes": ["Our DFT code projects the states on free atoms' orbitals, made orthogonal by Löwdin's method, and our own script averages over energy, so counts and shares are approximate.", "A shell's centre is the mean energy of the middle 80% of its filled states, over all its element's atoms, and its marks are the means around their 10% and 90% points. Its count includes its share of the bonds, so a formally empty shell has one too.", "Energies are from the Fermi level, and states are counted down to −12 eV, or −17 for Y 4d. A shell may have gaps between its marks, so its centre is a mean and needn't be a level. Weight in a distant band can pull a mark far out, and the centre too.", "Densities of states are of both spins, and are converged to about 5%, except beside narrow peaks and in dips. Those at the Fermi level are averaged over about 0.1 eV, so beside a steep edge they take in its tail.", "The rest of the states lies in shells that aren't named, such as most elements' outer s, or in no orbital, as between the atoms. Most metals' empty p shells aren't projected on, so their neighbours' counts and shares take in part of that weight.", "The d shell of Y is wide enough to take in part of the neighbours' states, so its weight in the filled states and at the Fermi level can be too high.", "The remaining notes are on the crystal's structure and ground state.", "r²SCAN puts the magnetic metals Cr, Fe and Co too low in energy beside many of their compounds, so one that has been made can seem unstable, most of all where that element is among its competing phases.", "r²SCAN can give a metal moments that are too large, or that the real one lacks, and can choose the wrong order."], "values": {"filled_shells": {"Y 4d": {"electrons_per_atom": 2.4, "centre_eV": -2.25, "lower_mark_eV": -4.4, "upper_mark_eV": -0.5}, "Fe 3d": {"electrons_per_atom": 6.7, "centre_eV": -2.79, "lower_mark_eV": -4.2, "upper_mark_eV": -1.0}, "Co 3d": {"electrons_per_atom": 7.8, "centre_eV": -2.34, "lower_mark_eV": -3.8, "upper_mark_eV": -0.9}}, "states_at_the_fermi_level_per_eV_per_atom": 0.84, "mean_states_per_eV_per_atom_in_ranges_from_the_fermi_level": {"−1.5 to 0 eV": 1.06, "−0.3 to 0 eV": 0.71, "0 to 0.3 eV": 1.08, "0 to 1.5 eV": 0.96}, "shares_at_the_fermi_level_percent": {"Co 3d": 65, "Y 4d": 17, "Fe 3d": 8, "the rest": 10}, "states_at_the_fermi_level_per_eV_per_atom_of_its_element": {"Y 4d": 0.42, "Fe 3d": 0.41, "Co 3d": 1.09}}, "structure": {"cell": {"a": 5.193, "c": 8.19}, "sites": [["Y", "4f", "1/3", "2/3", 0.0603], ["Fe", "2a", 0, 0, 0], ["Co", "6h", 0.8341, 0.6682, 0.25]], "relaxed_in": "r²SCAN", "starting_structure": "a calculated one from the Alexandria database"}, "ground_state": {"method": "r²SCAN", "program": "our DFT code", "energy_above_hull_meV_per_atom": 83, "magnetic_order": "ferromagnetic"}, "notes_on_the_results": {"notes": ["Within 1.5 eV of the Fermi level the density of states, per eV and atom and averaged over about 0.1 eV, is highest (2.43) at the lower end of that range. Within 1.5 eV of the Fermi level it is lowest (0.58) at −0.35 eV.", "The remaining notes are on the crystal's structure and ground state.", "Another structure of this formula, one built by analogy with a form of Tb₂FeCo₃, in space group R-3m, lies 21 meV per atom below the crystal."]}, "run_times": {"this_property": ["Our DFT code, r²SCAN single point with density of states (12 atoms, 320 k-points, 1,800-point k-mesh for the density of states, spin-polarised): 42 s on 16 vCPUs (AMD EPYC)."]}}